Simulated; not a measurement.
{"formula": "SnO", "space_group": "Pca2_1", "property": "dielectric response", "method": {"name": "r²SCAN perturbation theory for the field, and r²SCAN+rVV10 finite displacements for the vibrations, at 0 K", "program": "dft", "known_error": "In our tests against measurements, in r²SCAN, electronic permittivities of main-group and closed-shell compounds were typically 4% too high (65 crystals), and static ones under 20 were 4% off (85, mostly measured at room temperature)."}, "notes": ["The indices and the reflectance, at normal incidence, hold well below the gap and above the vibrations, and the polarisability is by Clausius and Mossotti's relation. A single permittivity is a mean over directions, and the single index and the reflectance follow from the mean electronic permittivity. The principal indices are listed lowest first, and the birefringence is their spread.", "Tensors have x along a and y in the plane of a and b, and a Born tensor is that of the atom at its site's listed position, with a row for each direction of the field.", "The listed frequencies are harmonic, at Γ and transverse, with each degenerate set given once. Stability away from Γ wasn't calculated.", "The static permittivity is for a cell that keeps its shape, so it leaves out any part from a piezoelectric strain.", "The values leave out spin–orbit coupling.", "The remaining notes are on the crystal's structure and ground state.", "The gap in r²SCAN+rVV10 is typically 20 to 30% too narrow, by our tests."], "caution": "The crystal's structure or ground state is in some doubt; see the notes after the results.", "structure": {"cell": {"a": 5.343, "b": 5.617, "c": 5.07}, "sites": [["Sn", "4a", 0.0211, 0.2296, 0], ["O", "4a", 0.1267, 0.1008, 0.3729]], "relaxed_in": "r²SCAN+rVV10", "starting_structure": "a calculated one from the Alexandria database"}, "values": {"static_permittivity": 11.6, "electronic_permittivity": 6.18, "ionic_permittivity": 5.41, "refractive_index": 2.49, "principal_refractive_indices": [2.466, 2.488, 2.504], "birefringence": 0.038, "reflectance_below_the_gap": 0.182, "electronic_polarisability_Å3_per_formula_unit": 5.75, "static_permittivity_tensor": [[12.1, 0, 0], [0, 9.84, 0], [0, 0, 12.8]], "electronic_permittivity_tensor": [[6.19, 0, 0], [0, 6.08, 0], [0, 0, 6.27]], "born_charges_e": [{"site": "Sn", "mean": 2.71, "tensor": [[2.63, -0.03, 0.26], [-0.19, 2.79, 0.04], [0.15, 0.29, 2.71]]}, {"site": "O", "mean": -2.71, "tensor": [[-2.63, -1.05, -0.28], [-0.5, -2.79, 0.71], [-0.71, 0.84, -2.71]]}], "infrared_active_frequencies_cm-1": [81, 99, 108, 157, 186, 187, 218, 255, 261, 422, 441, 453, 474, 509, 534], "permittivity_that_each_adds": [0.4, 0.09, 0.0, 0.78, 0.02, 0.0, 0.0, 0.51, 0.26, 1.09, 1.04, 0.21, 0.49, 0.5, 0.01], "other_optical_frequencies_cm-1": [85, 125, 143, 271, 482, 525], "highest_polar_longitudinal_frequency_cm-1": 607}, "measured": ["Measured on SnO (P4/nmm): refractive index 2.78 (at 589 nm).", "Measured on SnO (tP4, P4/nmm): static permittivity 9.72."], "ground_state": {"method": "r²SCAN+rVV10", "program": "dft", "energy_above_hull_meV_per_atom": 59, "magnetic_order": "none"}, "notes_on_the_results": {"notes": ["Light that passes straight through the layers has indices of 2.488 and 2.504, which differ by 0.016.", "For a field straight across the layers the static permittivity is 9.84. Of the 5.41 that the ions add to the mean permittivity, 1.09 comes from the vibration at 422 cm⁻¹ (kinetic energy 93% O), 1.04 from that at 441 cm⁻¹ (93% O) and 0.78 from that at 157 cm⁻¹ (81% O and 19% Sn). The lowest vibration that adds 0.1 or more is at 81 cm⁻¹ (79% Sn and 21% O), and adds 0.40. The polar vibrations' mean frequency, weighted by what each adds and taken over inverse squares, is 203 cm⁻¹.", "The lowest optical vibration's kinetic energy is 79% Sn and 21% O, and the highest one's 96% O.", "The remaining notes are on the crystal's structure and ground state.", "Another structure of this formula, a measured one (COD 1100021) in space group P4/nmm, lies 20 meV per atom below the crystal."]}, "run_times": {"this_property": ["r²SCAN+rVV10 finite-difference Γ-point phonons with their ground state (8 atoms, 96 k-points): 63 s on 16 vCPUs (Intel Xeon).", "r²SCAN DFPT permittivity and Born charges with their ground state (8 atoms, 96 k-points, further k-points of its own for the field's response): 16 s on 16 vCPUs (Intel Xeon).", "Together these used 21 vCPU-minutes."]}}